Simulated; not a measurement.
{"formula": "LaMgSb3", "space_group": "Pbcm", "property": "Bader charges", "method": {"name": "r²SCAN+rVV10, with Bader's analysis of the density", "program": "our DFT code", "known_error": "In our tests on over 100 crystals, our DFT code's and VASP's mean charges of an element differed by 0.01 e in the median, and by about 0.3 e at most, in perchlorates, where our DFT code's match a calculation with all the electrons."}, "notes": ["Sites are numbered by element in the order of the structure's list, and are given only where an element's atoms differ by 0.05 e or more.", "A Bader charge is not an oxidation state: in a salt it's usually smaller, and in an alloy it also counts how the atoms share the space.", "Our own script averages the atoms' charges, and gives any maximum of the density on a bond between two like atoms of a non-metal or metalloid to those atoms.", "Electrons between the atoms, as in an electride, count as an atom's unless the density has a maximum there.", "The values leave out spin–orbit coupling."], "structure": {"cell": {"a": 13.48, "b": 6.131, "c": 6.727}, "sites": [["La", "4d", 0.1845, -0.0016, 0.25], ["Mg", "4c", 0.5929, 0.25, 0], ["Sb", "4c", 0.9993, 0.25, 0], ["Sb", "4d", 0.2687, 0.4872, 0.25], ["Sb", "4d", 0.4209, 0.1545, 0.25]], "relaxed_in": "r²SCAN+rVV10", "starting_structure": "a calculated one from the Alexandria database"}, "values": {"mean_charges_e": {"La": 1.51, "Mg": 1.57, "Sb": -1.03}, "charges_of_unlike_sites_e": {"Sb1": -0.65, "Sb2": -1.27, "Sb3": -1.16}, "mean_basin_volumes_Å3": {"La": 23.5, "Mg": 6.7, "Sb": 36.2}}, "ground_state": {"method": "r²SCAN+rVV10", "program": "our DFT code", "energy_above_hull_meV_per_atom": 63, "magnetic_order": "none"}, "run_times": {"this_property": ["Our DFT code, r²SCAN+rVV10 single point with Bader charges (20 atoms, 168 k-points): 36 s on 16 vCPUs (Intel Xeon)."]}}